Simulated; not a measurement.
{"formula": "RbLiMoCl6", "space_group": "C2", "property": "relaxed structure and formation energy", "method": {"name": "r²SCAN+U+rVV10 (U = 2.7 eV on Mo)", "program": "dft", "known_error": "On oxides and halides with a U in our tests, it missed measured formation enthalpies by 0.03 eV per atom and volumes by 2% on average. Its competing phases and elements may have used any of our builds. Put on one zero, their energies agreed within 0.13 meV per atom in nine of ten, but about one magnetic run in fifty ended in another state."}, "notes": ["A learned potential took the relaxation's first steps, and DFT finished it. No distortion of lower symmetry was looked for, except any that an order of spins or orbitals brings, so the crystal may be unstable against one.", "The hull is built from a list of measured and predicted phases of these elements, in the same method. Most of those were relaxed by a learned potential and then loosely by DFT, which in a few left the potential's cell as it was.", "The energies of the metals with a U, and of O₂, F₂ and Cl₂, each have a shift that is fitted to measured formation enthalpies.", "A label such as Cl1 counts that element's sites, in the structure's order.", "The formation energy is relative to bcc Rb, bcc Li, Mo's fitted energy and Cl₂'s fitted energy.", "Our list of phases has no other structure of this formula, so none was compared.", "r²SCAN+U+rVV10 can choose the wrong magnetic order, or give one to a crystal that really has none.", "With a U, an order of the d orbitals can distort a crystal far more than it really does."], "caution": "Some of these results are doubtful; see the notes after them.", "values": {"formation_energy_eV_per_atom": -1.568, "energy_above_hull_meV_per_atom": 49, "band_gap_eV": 1.26, "gap_is_direct": true, "least_direct_gap_eV": 1.26, "density_g_per_cm3": 2.61, "volume_Å3_per_atom": 28.4, "magnetic_order": "ferromagnetic", "kind_of_order_is_decided_in_this_method": false, "net_moment_μB_per_formula_unit": 2.0, "dimensions_of_bonding": 3, "is_polar": true, "nearest_neighbours_Å": {"Mo–Cl": 2.37, "Li–Cl": 2.48, "Rb–Cl": 3.21}, "neighbours": {"Rb": "6 Cl (2 at 3.21, 2 at 3.22 and 2 at 3.26 Å) [RbCl₆ octahedron, angles 77 to 106°]", "Li": "6 Cl (2 at 2.48, 2 at 2.54 and 2 at 2.55 Å) [LiCl₆ octahedron, angles 78 to 99°]", "Mo": "6 Cl (2 at 2.37, 2 at 2.40 and 2 at 2.43 Å) [MoCl₆ octahedron, angles 84 to 97°]", "Cl1": "1 Mo at 2.40 Å, 1 Li at 2.54 Å and 1 Rb at 3.22 Å", "Cl2": "1 Mo at 2.37 Å, 1 Li at 2.55 Å and 1 Rb at 3.26 Å", "Cl3": "1 Mo at 2.43 Å, 1 Li at 2.48 Å and 1 Rb at 3.21 Å"}, "shortest_distances_of_other_pairs_Å": {"Li–Mo": 3.66}, "lowest_mixture_of_other_formulas": [{"formula": "Li2MoCl6", "space_group": "R-3", "share_of_atoms": 0.5, "formation_energy_eV_per_atom": -1.524, "structure_is_from": "our own calculations"}, {"formula": "Rb2MoCl6", "space_group": "Fm-3m", "share_of_atoms": 0.5, "formation_energy_eV_per_atom": -1.708, "structure_is_by_analogy": true}], "energy_above_that_mixture_meV_per_atom": 49}, "structure": {"cell": {"a": 6.454, "b": 10.971, "c": 7.22, "beta": 91.02}, "sites": [["Rb", "2a", 0, 0, 0], ["Li", "2b", 0, 0.6756, 0.5], ["Mo", "2b", 0, 0.333, 0.5], ["Cl", "4c", 0.1355, 0.4959, 0.6891], ["Cl", "4c", 0.1741, 0.1905, 0.6931], ["Cl", "4c", 0.1968, 0.8229, 0.6952]], "relaxed_in": "r²SCAN+U+rVV10 (U = 2.7 eV on Mo)", "before_relaxation": {"source": "a calculated one from the Alexandria database", "space_group": "P312", "cell": {"a": 6.553, "c": 7.336}, "sites": [["Rb", "1a", 0, 0, 0], ["Li", "1d", "1/3", "2/3", 0.5], ["Mo", "1f", "2/3", "1/3", 0.5], ["Cl", "6l", 0.3812, 0.0212, 0.6889]]}}, "notes_on_the_results": {"notes": ["Another state ties with parallel spins, which are shown by convention.", "The crystal's relaxation began in space group P312 with 9 atoms in the primitive cell, and didn't keep that symmetry.", "Through its 6 Cl, Li shares edges with 3 Mo. Through its 6 Cl, Mo shares edges with 3 Li. That count leaves out Rb.", "The magnetic order is undecided, since the lowest states are too close to rank with confidence.", "The gap depends on the order: in r²SCAN+U+rVV10 and on the same k-points, another state, with opposed spins and no net moment, has a gap that is 0.08 eV wider.", "Occupations of the d shells' natural orbitals, out of 1 for each spin, with U = 2.7 eV on Mo: Mo, majority 0.98 × 2, 0.45, 0.40, 0.30 and minority 0.38, 0.37, 0.19, 0.15, 0.14.", "The electrons with a U may settle in several states, and this is the lowest that a search found in this cell. The orbitals with a U have less symmetry than the starting structure, and the atoms were free to follow.", "The band gap is direct, at the zone-boundary point k = (0, 1, 0). Both edges of the gap belong to the majority spin. Here k is in the reciprocal axes of the conventional cell.", "The gap in r²SCAN+U+rVV10 may be too narrow, but a U on Mo or W can also open a gap in a crystal that is really a metal."]}, "run_times": {"relaxation_and_ground_state": ["The learned potential PET-MAD, first guess at the structure, which DFT may not use (9 atoms): 12 s on 4 vCPUs (AMD EPYC).", "r²SCAN+U+rVV10 single point (9 atoms, 48 k-points, spin-polarised): 53 s on 4 vCPUs (Intel Xeon).", "r²SCAN+U+rVV10 search for the lowest filling of the orbitals, 3 runs (9 atoms, 12 k-points, spin-polarised, light settings): 31 s to 3.0 min each on 4 vCPUs (Intel Xeon), summing to 5.3 min.", "r²SCAN+U+rVV10 single point, 19 runs: from 7 s (9 atoms, 3×3×3 k-mesh, light settings) to 32 s (9 atoms, 48 k-points, spin-polarised) on 4 vCPUs, summing to 6.0 min.", "r²SCAN+U+rVV10 single point, 3 runs (spin-polarised, light settings): from 5 s (18 atoms, 12 k-points) to 10 s (36 atoms, 8 k-points) on 16 vCPUs (AMD EPYC), summing to 20 s.", "r²SCAN+U+rVV10 relaxation, 6 runs (spin-polarised): from 10 s (9 atoms, 144 k-points, 2 steps) to 55 s (9 atoms, 192 k-points, 2 steps) on 16 vCPUs, summing to 2.7 min.", "r²SCAN+U+rVV10 single point with band energies, 2 runs (9 atoms, 192 k-points, spin-polarised): 7 s (bands at 5 k-points) and 15 s (bands at 101 k-points) on 16 vCPUs (AMD EPYC).", "Together these used 1.7 vCPU-hours."]}}